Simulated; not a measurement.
{"formula": "AgInS2", "space_group": "Pna2_1", "property": "self-trapping of a carrier as a small polaron", "of": {"carrier": "electron"}, "method": {"name": "r²SCAN supercell at one k-point, searched from several distortions in PBEsol, with the carrier's self-interaction avoided by taking its energy from an orbital of the distorted, neutral cell and its forces from a run with a twentieth of it, and corrected for the cell's size", "program": "VASP 6.6.1, with our DFT code for the permittivities, and pydefect 0.10.1 for the correction", "known_error": "In 34 cases in oxides and halides, of which only three were free holes, it agreed with measurement on whether a carrier traps itself."}, "notes": ["A starting distortion around a single atom was calculated for In, and for no other element.", "The remaining notes are on the crystal's structure and ground state.", "r²SCAN puts Cu's and Ag's filled d levels too high, so such a compound's gap is typically 0.6 to 1.1 eV too narrow, and can close."], "caution": "Some of these results are doubtful; see the notes after them.", "values": {"trapping_energy_eV": 0.0}, "structure": {"cell": {"a": 7.049, "b": 8.297, "c": 6.744}, "sites": [["Ag", "4a", 0.0883, 0.124, 0], ["In", "4a", 0.0771, 0.6258, -0.0046], ["S", "4a", 0.0719, 0.6217, 0.3637], ["S", "4a", 0.0892, 0.1285, 0.3786]], "relaxed_in": "r²SCAN", "starting_structure": "a measured one from the Crystallography Open Database"}, "ground_state": {"method": "r²SCAN", "program": "our DFT code", "energy_above_hull_meV_per_atom": 0, "magnetic_order": "none"}, "notes_on_the_results": {"notes": ["The supercell has 48 atoms, and its images lie 9.8 Å apart. In that cell, at one mean-value k-point, away from Γ, VASP relaxed two starting distortions with PBEsol, in which none bound the electron, and then the likeliest that hadn't stayed localised with r²SCAN. In r²SCAN, at that k-point, the undistorted cell's lowest empty orbital is 54% on S, 32% on In and 14% on Ag, counting only what lies within spheres about the atoms, which would miss much of it if it is s-like.", "No self-trapped electron was found. Held on a single In (one with 4 S neighbours), it costs 1.07 eV more than a free electron at the conduction-band bottom, and is on the verge of spreading out. So the trapping energy is given as 0. A large polaron, wider than the cell, isn't ruled out.", "Another form of this crystal is 1 meV per atom lower, so this one may be unstable to a distortion that this supercell can't hold."]}, "run_times": {"this_property": ["Our DFT code, r²SCAN single point (16 atoms, 36 k-points): 14 s on 4 vCPUs (AMD EPYC).", "Our DFT code, r²SCAN DFPT Γ-point phonons, permittivity and Born charges with their ground state (16 atoms, 72 k-points, 294-point k-mesh for the density and further k-points of its own for the field's response): 3.9 min on 16 vCPUs (AMD EPYC).", "pydefect, finite-size charge corrections, 2 runs: 3 s each on 4 vCPUs (AMD EPYC)."]}}